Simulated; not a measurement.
{"formula": "Fe5Sn7", "space_group": "I4mm", "property": "Mössbauer parameters", "of": {"nucleus": "119Sn"}, "method": {"name": "r²SCAN", "program": "dft", "known_error": "In our tests its isomer shifts missed 27 measured ones by 0.12 mm/s on average, and its splittings were typically a quarter off, and too large for tin(II)."}, "notes": ["The parameters are for atoms at rest. Velocities are for the γ ray of 23.87 keV. The splitting has the sign of eQVzz, for the excited level's tabulated quadrupole moment Q of −132 mb (Stone, IAEA, INDC(NDS)-0833, 2021). A site's number counts its element's sites in the structure's order.", "The hyperfine field rests on the calculated magnetic order, leaves out its orbital and dipolar parts, and isn't given as a value. At Sb in Pd₂MnSb it was 15% too large (Phys. Rev. C 13, OSTI 7362589).", "The isomer shift is against CaSnO₃ or SnO₂, from the density at the nucleus by a straight line that is fitted to the measured shifts of 27 sites. How well it ranks similar crystals hasn't been tested.", "Spin–orbit coupling is left out, which can move the gradients at and beside Sn. In our tests it moved some heavy elements' by next to nothing, and Bi's in Bi₂Se₃ by over half.", "The gradients are those of the magnetic state, whose order, uneven filling of the orbitals or slight distortion can give a site a gradient or an asymmetry that the structure's symmetry forbids.", "A range runs over a site's atoms, which the magnetic state makes differ.", "The remaining notes are on the crystal's structure and ground state.", "r²SCAN puts the magnetic metals Cr, Fe and Co too low in energy beside many of their compounds, so one that has been made can seem unstable, most of all where that element is among its competing phases. r²SCAN puts grey tin, the reference for Sn, about 0.1 eV per atom too far below white tin, the metal (against the real difference in Mehl et al., arXiv:2010.07168). So a metal's formation energy can be about 0.1 eV too high for each Sn atom, as our fit to measured intermetallics also finds, with a wide scatter. That changes its energy above the hull only where elemental Sn is a competing phase.", "r²SCAN can give a metal moments that are too large, or that the real one lacks, and can choose the wrong order."], "structure": {"cell": {"a": 8.435, "c": 6.578}, "sites": [["Fe", "2a", 0, 0, 0], ["Fe", "8d", 0.2089, 0, 0.2824], ["Sn", "2a", 0, 0, 0.6032], ["Sn", "4b", 0, 0.5, 0.061], ["Sn", "8c", 0.2185, 0.2185, 0.9566]], "relaxed_in": "r²SCAN", "starting_structure": "a calculated one from the Alexandria database"}, "values": {"sites": {"Sn1": {"isomer_shift_mm_per_s": 2.11, "quadrupole_splitting_mm_per_s": 1.84, "Vzz_1e21_V_per_m2": -22.2, "asymmetry": 0.01, "Vzz_axis": "along c (towards a neighbouring Fe)", "contact_hyperfine_field_T": null}, "Sn2": {"isomer_shift_mm_per_s": 2.26, "quadrupole_splitting_mm_per_s": 0.73, "Vzz_1e21_V_per_m2": -8.74, "asymmetry": 0.25, "Vzz_axis": "at right angles to c", "contact_hyperfine_field_T": null}, "Sn3": {"isomer_shift_mm_per_s": {"from": 2.09, "to": 2.13}, "quadrupole_splitting_mm_per_s": 1.86, "Vzz_1e21_V_per_m2": -22.1, "asymmetry": {"from": 0.16, "to": 0.37}, "contact_hyperfine_field_T": null}}, "mean_isomer_shift_mm_per_s": 2.15}, "ground_state": {"method": "r²SCAN", "program": "dft", "energy_above_hull_meV_per_atom": 156, "magnetic_order": "antiferromagnetic"}, "notes_on_the_results": {"notes": ["At Sn1 the calculation gives a contact hyperfine field of size 2.2 T.", "At Sn2 the calculation gives a contact hyperfine field of zero.", "At Sn3 the calculation gives a contact hyperfine field of size 11.0 to 23.6 T.", "By Löwdin's projections, Sn1's valence shell holds 1.58 s and 2.76 p electrons, of which the p orbital along the axis of Vzz holds 1.10 electrons, and the two across it 0.83 each on average; Sn2's valence shell holds 1.54 s and 2.68 p electrons, of which the p orbital along the axis of Vzz holds 0.94 electrons, and the two across it 0.87 each on average; Sn3's valence shell holds 1.54 s and 2.76 p electrons, of which the p orbital along the axis of Vzz holds 1.11 electrons, and the two across it 0.83 each on average. These counts move charge from anions to cations, so they compare only between sites with like neighbours, and to about 0.03 electron. In our tests such counts followed large changes of a gradient, but not always those of about 10%. In a few test crystals an s electron was worth about +3.6 mm/s of shift, and a p electron −0.4."]}, "run_times": {"this_property": ["r²SCAN single point with electric field gradients, 2 runs (24 atoms, spin-polarised): 97 s (180 k-points) and 3.1 min (500 k-points) on 16 vCPUs (AMD EPYC).", "r²SCAN single point (24 atoms, 180 k-points, spin-polarised): 1.8 min on 16 vCPUs (AMD EPYC).", "Together these used 1.7 vCPU-hours."]}}